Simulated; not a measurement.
{"formula": "Y4Co3Ni", "space_group": "Pmm2", "property": "magnetic moments under pressure", "method": {"name": "r²SCAN, from cells of slightly less and more volume with the shape and atoms relaxed, at 0 K", "program": "dft", "known_error": "In our tests of r²SCAN on three strongly magnetic metals, the net moment's fall with pressure was within 12% of the measured one in two of them, but three times too small in YFe₂, and in 29 crystals whose d ln m/d ln V was 1 or more, another meta-GGA found no magnetic order in half, and typically differed by a factor of two in the rest."}, "notes": ["The remaining notes are on the crystal's structure and ground state.", "r²SCAN puts the magnetic metals Cr, Fe and Co too low in energy beside many of their compounds, so one that has been made can seem unstable, most of all where that element is among its competing phases.", "r²SCAN can give a metal moments that are too large, or that the real one lacks, and can choose the wrong order."], "caution": "The crystal's structure or ground state is in some doubt; see the notes after the results.", "structure": {"cell": {"a": 3.862, "b": 4.035, "c": 10.63}, "sites": [["Y", "1a", 0, 0, 0], ["Y", "1b", 0, 0.5, 0.4969], ["Y", "1c", 0.5, 0, 0.2833], ["Y", "1d", 0.5, 0.5, 0.7828], ["Co", "1a", 0, 0, 0.6956], ["Co", "1b", 0, 0.5, 0.2022], ["Co", "1c", 0.5, 0, 0.5891], ["Ni", "1d", 0.5, 0.5, 0.0745]], "relaxed_in": "r²SCAN", "starting_structure": "a calculated one from the Alexandria database"}, "values": {"log_moment_slope_with_log_volume": 1.38, "hydrostatic_bulk_modulus_GPa": 68.3}, "ground_state": {"method": "r²SCAN", "program": "dft", "energy_above_hull_meV_per_atom": 39, "magnetic_order": "antiferromagnetic"}, "notes_on_the_results": {"notes": ["With 2% less and more volume (steps of 0.02 in ln V), and the shape and atoms relaxed, in the same magnetic order, the pressure changes by +1.44 and −1.29 GPa, which is a bulk modulus of 68.3 GPa. Each 1% of volume changes a by 0.23%, b by 0.19% and c by 0.58%.", "The integral of the spin density's size, which is 0.84 μB per atom, changes by −2.89% when squeezed and by +2.62% when stretched, so d ln m/d ln V is 1.38.", "The remaining notes are on the crystal's structure and ground state.", "In its magnetic order, a distortion shifts atoms by up to 0.02 Å, which is averaged out in the structure that is given."]}, "run_times": {"this_property": ["r²SCAN relaxation in a fixed cell, 7 runs (16 atoms, 264 k-points, spin-polarised): from 73 s (2 steps) to 3.3 min (4 steps) on 16 vCPUs, summing to 14 min."]}}